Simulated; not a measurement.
{"formula": "NbIrB3", "space_group": "Cmcm", "property": "orbital make-up of the electronic states", "method": {"name": "r²SCAN, with Löwdin's projections of the states", "program": "our DFT code", "known_error": "In our tests on 61 crystals, our DFT code and VASP agreed within 0.05 eV on a centre and 1 point on a share nine times in ten, but another choice of orbitals often changes a share by 10 to 60% of itself, and typically moves a centre by 0.1 eV, or by 0.3 for an early metal's d and 0.7 for a metal's p."}, "notes": ["Our DFT code projects the states on free atoms' orbitals, made orthogonal by Löwdin's method, and our own script averages over energy, so counts and shares are approximate.", "A shell's centre is the mean energy of the middle 80% of its filled states, over all its element's atoms, and its marks are the means around their 10% and 90% points. Its count includes its share of the bonds, so a formally empty shell has one too.", "Energies are from the Fermi level, and states are counted down to −12 eV, or −17 for Nb 4d and B 2p. A shell may have gaps between its marks, so its centre is a mean and needn't be a level. Weight in a distant band can pull a mark far out, and the centre too.", "Densities of states are of both spins, and are converged to about 5%, except beside narrow peaks and in dips. Those at the Fermi level are averaged over about 0.1 eV, so beside a steep edge they take in its tail.", "The rest of the states lies in shells that aren't named, such as most elements' outer s, or in no orbital, as between the atoms. Most metals' empty p shells aren't projected on, so their neighbours' counts and shares take in part of that weight.", "These states are calculated without spin–orbit coupling, which would split Ir 5d."], "structure": {"cell": {"a": 3.309, "b": 18.276, "c": 3.17}, "sites": [["Nb", "4c", 0, 0.0734, 0.25], ["Ir", "4c", 0, 0.7969, 0.25], ["B", "4c", 0, 0.376, 0.25], ["B", "4c", 0, 0.4752, 0.25], ["B", "4c", 0, 0.6779, 0.25]], "relaxed_in": "r²SCAN", "starting_structure": "a calculated one from the Alexandria database"}, "values": {"filled_shells": {"Nb 4d": {"electrons_per_atom": 4.1, "centre_eV": -4.54, "lower_mark_eV": -10.0, "upper_mark_eV": -0.9}, "Ir 5d": {"electrons_per_atom": 7.7, "centre_eV": -4.35, "lower_mark_eV": -7.8, "upper_mark_eV": -1.3}, "B 2p": {"electrons_per_atom": 2.5, "centre_eV": -6.39, "lower_mark_eV": -10.8, "upper_mark_eV": -2.9}}, "states_at_the_fermi_level_per_eV_per_atom": 0.25, "mean_states_per_eV_per_atom_in_ranges_from_the_fermi_level": {"−1.5 to 0 eV": 0.28, "−0.3 to 0 eV": 0.22, "0 to 0.3 eV": 0.28, "0 to 1.5 eV": 0.33}, "shares_at_the_fermi_level_percent": {"Nb 4d": 48, "Ir 5d": 29, "B 2p": 19, "the rest": 4}, "states_at_the_fermi_level_per_eV_per_atom_of_its_element": {"Nb 4d": 0.6, "Ir 5d": 0.35, "B 2p": 0.078}}, "ground_state": {"method": "r²SCAN", "program": "our DFT code", "energy_above_hull_meV_per_atom": 47, "magnetic_order": "none"}, "notes_on_the_results": {"notes": ["Within 1.5 eV of the Fermi level the density of states, per eV and atom and averaged over about 0.1 eV, is highest (0.53) at −1.10 eV. It stays above half of that from −1.63 to −0.93 eV, which reaches beyond those 1.5 eV. Within 1.5 eV of the Fermi level it is lowest (0.14) at −0.80 eV."]}, "run_times": {"this_property": ["Our DFT code, r²SCAN single point with density of states (10 atoms, 11×11×11 k-mesh, 8,400-point k-mesh for the density of states): 33 s on 16 vCPUs (AMD EPYC)."]}}